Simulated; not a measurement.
{"formula": "Na5BaBr7", "space_group": "Cmcm", "property": "electric field gradients and quadrupole couplings", "method": {"name": "r²SCAN+rVV10", "program": "dft", "known_error": "In our tests on 74 crystals, 83 quadrupole couplings of various elements lay typically 10% from the measured ones, and within 25% four times in five, though small ones can be far off."}, "notes": ["The gradients are for atoms at rest. Vzz is the tensor's principal value of largest size. A coupling is the size of eQVzz/h, for the isotope's tabulated quadrupole moment Q (Stone, IAEA, INDC(NDS)-0833, 2021). A site's number counts its element's sites in the structure's order.", "The remaining notes are on the crystal's structure and ground state.", "The gap of a halide in r²SCAN+rVV10 is typically 25 to 35% too narrow, by our tests."], "caution": "Some of these results are doubtful; see the notes after them.", "structure": {"cell": {"a": 4.297, "b": 13.714, "c": 24.672}, "sites": [["Na", "4a", 0, 0, 0], ["Na", "8f", 0, 0.2749, 0.0707], ["Na", "8f", 0, 0.4588, 0.6411], ["Ba", "4c", 0, 0.797, 0.25], ["Br", "4c", 0, 0.4684, 0.25], ["Br", "8f", 0, 0.0953, 0.6117], ["Br", "8f", 0, 0.1813, 0.1736], ["Br", "8f", 0, 0.3652, 0.5349]], "relaxed_in": "r²SCAN+rVV10", "starting_structure": "a calculated one from the Alexandria database"}, "values": {"sites": {"Na1": {"Vzz_1e21_V_per_m2": 0.192, "asymmetry": 0.87, "isotope": "23Na", "quadrupole_coupling_size_MHz": 0.482, "highest_NQR_line_MHz": 0.27}, "Na2": {"Vzz_1e21_V_per_m2": -0.42, "asymmetry": 0.33, "isotope": "23Na", "quadrupole_coupling_size_MHz": 1.05, "highest_NQR_line_MHz": 0.536}, "Na3": {"Vzz_1e21_V_per_m2": -0.24, "asymmetry": 0.85, "isotope": "23Na", "quadrupole_coupling_size_MHz": 0.591, "highest_NQR_line_MHz": 0.33}, "Ba": {"Vzz_1e21_V_per_m2": 4.68, "asymmetry": 0.54, "isotope": "137Ba", "quadrupole_coupling_size_MHz": 26.7, "highest_NQR_line_MHz": 14.0}, "Br1": {"Vzz_1e21_V_per_m2": -3.29, "asymmetry": 0.98, "isotope": "79Br", "quadrupole_coupling_size_MHz": 24.6, "highest_NQR_line_MHz": 14.1}, "Br2": {"Vzz_1e21_V_per_m2": -2.15, "asymmetry": 0.35, "Vzz_axis": "at 47° to its shortest bond (to Na)", "isotope": "79Br", "quadrupole_coupling_size_MHz": 16.1, "highest_NQR_line_MHz": 8.2}, "Br3": {"Vzz_1e21_V_per_m2": -6.95, "asymmetry": 0.03, "Vzz_axis": "at 15° to its shortest bond (to Na)", "isotope": "79Br", "quadrupole_coupling_size_MHz": 51.9, "highest_NQR_line_MHz": 25.9}, "Br4": {"Vzz_1e21_V_per_m2": -1.47, "asymmetry": 0.7, "Vzz_axis": "at 68° to its shortest bond (to Na)", "isotope": "79Br", "quadrupole_coupling_size_MHz": 11.0, "highest_NQR_line_MHz": 5.93}}}, "ground_state": {"method": "r²SCAN+rVV10", "program": "dft", "energy_above_hull_meV_per_atom": 18, "magnetic_order": "none"}, "notes_on_the_results": {"notes": ["By Löwdin's projections, Br1's p orbital along the axis of Vzz holds 1.85 electrons, and the two across it 1.85 each on average; Br2's p orbital along the axis of Vzz holds 1.92 electrons, and the two across it 1.90 each on average; Br3's p orbital along the axis of Vzz holds 1.90 electrons, and the two across it 1.84 each on average. These counts move charge from anions to cations, so they compare only between sites with like neighbours, and to about 0.03 electron. In our tests an imbalance of under 0.2 electron followed the gradient poorly.", "Where the asymmetry is near 1, Vzz's sign and axis say little."]}, "run_times": {"this_property": ["r²SCAN+rVV10 single point with electric field gradients (26 atoms, 54 k-points): 24 s on 16 vCPUs (Intel Xeon).", "r²SCAN+rVV10 single point (26 atoms, 54 k-points): 33 s on 16 vCPUs (Intel Xeon).", "Together these used 15 vCPU-minutes."]}}